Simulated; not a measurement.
{"formula": "C8H12O4", "space_group": "P-1", "property": "effective masses", "method": {"name": "r²SCAN+rVV10 without spin–orbit coupling or phonons, as the bare bands' conductivity masses, averaged over each edge's carriers at 300 K", "program": "The DFT code and BoltzTraP2 26.3.1", "known_error": "We have no test on crystals of molecules or on bands as narrow as its electrons', whose masses depend strongly on the functional, and whose real carriers often hop as small polarons."}, "notes": ["A carrier's mass is the harmonic mean over directions.", "The distance to the next band is the least at one k-point, among the states within 0.1 eV of the edge.", "Coordinates of k are in the reciprocal axes of the conventional cell.", "The remaining notes are on the crystal's structure and ground state.", "In a crystal of molecules, the gap in r²SCAN+rVV10 was typically 35 to 45% narrower than by G₀W₀ in our tests."], "caution": "The crystal's structure or ground state is in some doubt; see the notes after the results.", "structure": {"cell": {"a": 5.651, "b": 5.908, "c": 6.175, "alpha": 92.59, "beta": 111.23, "gamma": 100.25}, "sites": [["C", "2i", 0.0915, 0.2331, 0.4637], ["C", "2i", 0.1654, 0.2293, 0.8833], ["C", "2i", 0.1913, 0.8759, 0.654], ["C", "2i", 0.2453, 0.1421, 0.6877], ["H", "2i", 0.041, 0.8312, 0.1538], ["H", "2i", 0.2088, 0.4182, 0.9104], ["H", "2i", 0.2701, 0.8109, 0.8227], ["H", "2i", 0.2766, 0.165, 0.0438], ["H", "2i", 0.2903, 0.8237, 0.5426], ["H", "2i", 0.4615, 0.6336, 0.322], ["O", "2i", 0.1973, 0.3938, 0.3921], ["O", "2i", 0.4855, 0.7766, 0.253]], "relaxed_in": "r²SCAN+rVV10", "starting_structure": "a measured one from the Crystallography Open Database"}, "values": {"electron_mass_mₑ": 5.6, "electron_masses_by_direction_mₑ": {"at 13° from [01−1]": 3.2, "at 15° from [011]": 5.9, "at 12° from the normal to the bc plane": 20}, "electron_density_of_states_mass_mₑ": 8.1, "effective_density_of_conduction_states_at_300_K_per_cm3": 5.7e+20, "conduction_bottom_at": "near k = (0.33, −0.02, 0.06)", "distance_to_the_next_conduction_band_eV": 0.48, "hole_mass_mₑ": 2.9, "hole_masses_by_direction_mₑ": {"at 5° from [101]": 1.9, "at 17° from [11−1]": 2.2, "at 12° from [1−1−1]": 16}, "hole_density_of_states_mass_mₑ": 5.3, "effective_density_of_valence_states_at_300_K_per_cm3": 3.1e+20, "valence_top_at": "near k = (0.22, 0.19, 0.33)", "distance_to_the_next_valence_band_eV": 0.37}, "ground_state": {"method": "r²SCAN+rVV10", "program": "dft", "energy_above_hull_meV_per_atom": 175, "magnetic_order": "none"}, "notes_on_the_results": {"notes": ["The remaining notes are on the crystal's structure and ground state.", "Its volume ends 8% smaller than in the measured structure from which it began. The calculation leaves out thermal and zero-point expansion.", "Another structure of this formula, in space group P2_1/c, made of separate C₄H₆O₂ molecules, lies 16 meV per atom below the crystal."]}, "run_times": {"this_property": ["r²SCAN+rVV10 single point with band energies, 6 runs (24 atoms, 60 k-points): from 7 s (bands at 2 k-points) to 19 s (bands at 320 k-points) on 16 vCPUs, summing to 84 s.", "BoltzTraP2, band interpolation and Boltzmann transport (24 atoms, 3 bands, 469 irreducible k-points): 13 s on 4 vCPUs (Intel Xeon).", "Together these used 23 vCPU-minutes."]}}